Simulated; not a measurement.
{"material": "amorphous W₄₈Zr₃₈Al₁₄", "nominal_atomic_percent": {"Al": 14.0, "W": 48.0, "Zr": 38.0}, "how_its_cells_were_made": "The learned potential PET-MAD-S 1.6 cooled 6 melts of about 100 atoms (starting temperature 3000 to 3400 K) at 33 to 110 K/ps, with its pressure corrected to DFT's, to 45% of their starting temperature, and then to 300 K in a few ps. VASP, in r²SCAN at one k-point, without spin, then relaxed each glass's atoms and volume at 0 K. So fast a quench leaves more disorder than a real glass has, and the composition may really crystallise or unmix.", "cell": "Number 5 of 6. One cell's values scatter about the glass's.", "atoms_in_the_cell": {"Al": 14, "W": 48, "Zr": 38}, "structure": {"method": "A learned potential's quench, relaxed in r²SCAN by VASP.", "cubic_cell_side_angstrom": 12.363, "positions_angstrom": {"Al": [[10.75, 0.49, 4.89], [1.65, 6.12, 11.19], [10.38, 9.06, 11.87], [9.04, 5.38, 5.97], [4.81, 8.85, 6.14], [11.05, 3.88, 6.96], [6.69, 11.36, 3.05], [10.41, 8.26, 8.89], [5.08, 11.54, 5.31], [8.48, 5.5, 3.41], [2.05, 4.47, 3.84], [10.28, 3.38, 1.92], [3.44, 0.04, 7.97], [2.68, 10.61, 12.34]], "W": [[2.68, 2.62, 8.19], [2.84, 8.87, 2.35], [4.47, 11.13, 10.3], [5.7, 1.59, 3.93], [9.67, 0.47, 10.69], [4.81, 1.41, 9.78], [6.07, 8.16, 10.51], [5.08, 9.26, 3.6], [4.48, 5.94, 11.06], [7.12, 3.6, 4.95], [0.27, 1.3, 8.94], [6.3, 1.01, 1.38], [8.74, 7.22, 10.75], [6.88, 5.52, 10.0], [6.83, 0.39, 11.11], [4.17, 0.75, 12.28], [9.2, 10.95, 3.78], [11.55, 6.5, 6.63], [8.21, 0.43, 8.5], [10.46, 1.2, 7.4], [2.13, 0.79, 10.59], [8.68, 2.1, 0.09], [1.08, 0.35, 3.75], [11.77, 10.47, 4.44], [7.44, 2.87, 9.66], [8.54, 2.94, 7.22], [1.31, 5.11, 6.43], [2.29, 7.48, 6.85], [6.81, 4.8, 7.43], [0.99, 10.61, 2.22], [10.07, 2.74, 9.62], [1.67, 10.93, 9.53], [9.71, 2.94, 4.65], [7.47, 3.41, 2.02], [0.3, 8.93, 10.41], [5.85, 10.78, 0.18], [11.26, 6.5, 11.06], [1.61, 0.77, 0.97], [9.64, 4.46, 11.66], [7.23, 9.72, 5.26], [0.58, 2.61, 2.52], [8.48, 1.23, 3.0], [2.64, 5.31, 8.84], [10.75, 9.54, 2.22], [4.84, 3.98, 9.14], [3.01, 9.87, 7.65], [0.49, 6.92, 8.82], [7.75, 8.78, 0.16]], "Zr": [[7.0, 6.04, 0.51], [9.85, 8.04, 4.84], [2.68, 3.33, 11.39], [3.84, 11.8, 2.56], [4.15, 4.38, 6.05], [5.66, 1.89, 7.12], [3.08, 8.37, 10.06], [2.43, 10.13, 4.87], [0.52, 7.76, 3.89], [11.5, 5.05, 4.06], [11.1, 11.14, 9.06], [6.57, 6.82, 5.21], [0.54, 2.49, 5.59], [0.73, 12.01, 6.72], [4.89, 6.82, 8.09], [0.07, 9.15, 6.97], [0.19, 4.13, 9.55], [9.56, 5.42, 8.78], [0.6, 8.11, 0.71], [5.46, 5.12, 3.05], [5.76, 3.35, 12.0], [3.19, 1.42, 5.2], [6.03, 10.75, 7.98], [3.66, 2.59, 2.17], [12.16, 11.29, 11.89], [11.85, 2.14, 11.91], [7.78, 0.41, 5.61], [3.47, 6.93, 4.39], [9.57, 10.61, 6.75], [7.75, 7.85, 7.89], [8.71, 11.43, 0.76], [3.05, 5.72, 1.31], [8.13, 10.23, 10.17], [11.1, 0.33, 2.06], [7.68, 8.46, 2.74], [0.11, 4.86, 0.83], [4.8, 8.19, 0.76], [10.06, 6.74, 1.33]]}}, "density": {"method": "The volume that VASP's r²SCAN gave after the learned potential's quench.", "known_error": "Against 31 measured amorphous metals it was 3% high on average, and its root-mean-square error in a change was 9%.", "g_per_cm3": 11.1}, "resistivity": {"method": "Calculated by the Kubo–Greenwood formula, in r²SCAN without spin, by our plane-wave PAW DFT code, at 500 eV on a shifted 3×3×3 mesh. The formula's delta function is broadened to a half-width of 0.1 eV at 1/e of its height. The conductivity is averaged over the axes. The structure is VASP's relaxed one, with no thermal motion, so the temperature enters only by the Fermi function. Spin–orbit coupling, localisation beyond the cell, and a real sample's impurities, voids and surfaces are left out.", "known_error": "It narrowly missed our bar on 93 measured amorphous metals with under 40% of Mn, Fe and Co. It was about 10% low on average, and the root-mean-square error of the logarithm was 26% (32% among films), against 53% for one constant. By a split made afterwards, the 71 that are based on transition metals give 21% against 28%, with 83% of clearly different pairs in the right order, where our bar is 85%. All ten that measure over 300 µΩ cm came out at 0.4 to 0.7 of that. Only one of the 93 held nitrogen, and none was a boride or phosphide of an early transition metal.", "cautions": ["Some of these results are doubtful; see the notes after them."], "at_300_k_microohm_cm": 164.0, "at_other_broadenings_microohm_cm": {"0.05 eV": 176.0, "0.2 eV": 157.0, "0.4 eV": 149.0}, "notes_on_the_results": {"cautions": ["In this cell, the program found no broadening at which the conductivity is level at 300 K.", "Among the checked alloys that were calculated at 100 to 200 µΩ cm, one constant did as well as this method (22%), so a small difference from another such alloy may not be real."]}}, "density_of_states": {"method": "Our sums over the same levels, in r²SCAN without spin, by our plane-wave PAW DFT code, each broadened by exp(−x²/s²) with s = 0.15 eV, and counting both spins.", "known_error": "It wasn't checked against measurements. A measured Sommerfeld coefficient is larger than the bare one, by the electrons' coupling to vibrations and spins.", "at_the_fermi_level_per_ev_and_atom": 0.78}, "run_times": ["r²SCAN ground state and Kubo–Greenwood sums in our DFT code (100 atoms): 302 s on 16 vCPUs (AMD EPYC)."]}